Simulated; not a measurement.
{"material": "amorphous Zn₄₄In₃₅Si₂₁ oxide", "family": "amorphous oxide semiconductors", "design": {"base": "Zn", "second": "Si", "second_percent": 21, "third": "In", "third_percent": 35, "fourth": null, "fourth_percent": 0}, "nominal_atomic_percent": {"In": 14.68, "O": 58.07, "Si": 8.81, "Zn": 18.45}, "method": "One cell of this glass, which learned potentials quenched from the melt and DFT then relaxed. One cell's values scatter about the glass's. Springs kept the hot anions from pairing. So fast a quench leaves more disorder than a real glass has, and the composition may really crystallise or unmix. VASP then calculated the cells in r²SCAN+rVV10 at one k-point, without spin. A cell counts as relaxed if no force is over 0.15 eV/Å. A learned potential proposes how the ions follow a strain or a field, and directions in which it slides are pinned. That can leave one cell's modulus a fifth too high. The moduli are Voigt's averages, an upper bound. Neighbours are counted within 1.32 times the cation's usual distance to its three nearest anions, and their means are over the cations. The mean bond length averages each kind of bond's median. The formation energy is from the elements' crystals and molecules, whose runs had their own cutoff and k-meshes, with no correction. The electrons' responses are plain r²SCAN's. ε∞ is from our DFT code, by perturbation theory on a 3×3×3 mesh, with the cells as VASP had relaxed them. The ions' part of κ is VASP's, with Born charges from a finite field at one k-point. The spectrum is VASP's, of independent electrons on a 3×3×3 mesh, with the empty bands raised by HSE06's shift. Tauc's line is fitted where α is 30,000 to 200,000 per cm, and no gap is given where it ends well below the cells' lowest transitions. The index is at 633 nm, from our DFT code's ε∞, with that spectrum's dispersion.", "check_against_measurements": {"summary": "Against measurements on dense films and bulk glasses of oxides and oxynitrides, this method's mean error, and its root-mean-square error in a change, were: density 1% low and 5% (45 cases); Young's modulus 18% low and 21% (29 cases); index 1% high and 3% (34 cases); dielectric constant κ 3% low and 37% (76 cases); Tauc gap 13% low and 23% (31 cases, and 1 with no value). Over amorphous materials of all sorts, they were 1% high and 2% for 50 bond lengths, and 1% high and 13% for 53 coordination numbers. No formation energy or thermal conductivity was compared. Those cases had ε∞ from VASP's finite field at one k-point, so the index and κ with our DFT code's ε∞ haven't been compared with measurements.", "properties": {"density": {"bar": "met", "least_change_taken_as_resolved": "12%"}, "Young's modulus": {"bar": "missed, with an error in a change of 21% (23% among films), against a bar of 11% and 64% for predicting no change", "least_change_taken_as_resolved": "26%"}, "refractive index": {"bar": "missed, with an error in a change of 4.1% among films, against a bar of 3.5% and 19% for predicting no change", "least_change_taken_as_resolved": "7%"}, "dielectric constant κ": {"bar": "missed, with an error in a change of 37% (45% among films), against a bar of 15% and 90% for predicting no change", "least_change_taken_as_resolved": "57%"}, "mean bond length": {"bar": "missed, with an error in a change of 2.7% among films, against a bar of 2% and 22% for predicting no change", "least_change_taken_as_resolved": "4%"}, "mean coordination number": {"bar": "missed, with an error in a change of 13% (15% among films), against a bar of 10% and 69% for predicting no change", "least_change_taken_as_resolved": "17%"}}}, "atoms_in_the_cell": {"In": 16, "O": 59, "Si": 8, "Zn": 19}, "density_g_per_cm3": 5.55, "youngs_modulus_gpa": 80.782, "mean_coordination": 4.767, "mean_bond_length_angstrom": 2.006, "formation_energy_ev_per_atom": -1.987, "static_dielectric_constant": 12.518, "refractive_index": 1.979, "bulk_modulus_gpa": 92.703, "shear_modulus_gpa": 29.814, "electronic_dielectric_constant": 3.771, "hse06_gap_between_levels_at_gamma_ev": 2.887, "failures": [], "structure_from_the_learned_potential": {"cubic_cell_side_angstrom": 10.851, "positions_angstrom": {"In": [[8.055, 3.257, 5.297], [2.215, 10.436, 3.955], [5.285, 3.487, 9.563], [10.061, 1.822, 7.427], [5.946, 1.366, 7.157], [10.08, 0.9, 3.69], [5.842, 0.514, 3.795], [7.371, 6.331, 3.416], [10.758, 7.257, 9.423], [8.116, 5.527, 0.011], [6.472, 5.354, 7.306], [10.716, 5.142, 6.361], [5.482, 8.278, 5.88], [9.048, 1.8, 10.598], [8.471, 9.321, 10.641], [4.83, 3.796, 5.079]], "O": [[10.158, 3.213, 5.85], [10.745, 6.052, 4.444], [3.978, 0.936, 7.881], [3.588, 3.64, 3.337], [5.603, 3.472, 7.317], [7.744, 10.465, 3.84], [4.825, 10.766, 0.009], [3.59, 8.786, 8.371], [8.633, 2.295, 3.531], [4.745, 3.981, 0.861], [1.257, 1.474, 3.612], [2.968, 1.991, 1.327], [4.199, 10.288, 3.124], [8.252, 5.324, 6.174], [1.409, 1.57, 7.78], [6.747, 4.382, 3.912], [5.485, 2.028, 2.293], [7.733, 8.741, 1.644], [7.583, 0.4, 0.425], [0.523, 4.07, 2.731], [3.311, 3.471, 9.184], [3.14, 2.574, 5.922], [1.947, 4.838, 5.777], [6.703, 7.489, 7.36], [6.723, 9.751, 9.394], [5.989, 10.332, 5.986], [0.674, 3.111, 10.6], [4.675, 7.051, 9.981], [2.064, 0.2, 10.269], [0.736, 9.44, 7.572], [3.664, 7.09, 1.945], [0.727, 4.522, 8.288], [6.659, 5.795, 1.49], [9.709, 0.498, 9.096], [10.211, 5.435, 10.368], [10.545, 9.07, 10.542], [0.764, 9.067, 5.012], [6.087, 7.916, 3.942], [9.157, 9.116, 6.402], [0.54, 6.897, 2.151], [2.646, 10.849, 5.921], [8.288, 7.391, 9.821], [10.359, 6.877, 7.463], [6.279, 1.59, 9.355], [6.002, 2.077, 5.104], [9.197, 5.442, 2.385], [8.718, 7.885, 3.947], [3.074, 6.32, 7.874], [1.98, 7.398, 10.082], [3.463, 8.179, 5.296], [1.905, 9.644, 1.975], [9.957, 9.776, 2.806], [6.637, 5.053, 9.399], [10.393, 0.36, 5.78], [10.371, 1.238, 1.391], [4.995, 5.754, 5.777], [8.144, 3.442, 0.739], [9.444, 3.242, 9.024], [8.037, 1.508, 6.688]], "Si": [[10.68, 9.665, 6.235], [10.762, 5.592, 2.89], [4.136, 2.915, 1.976], [10.737, 4.091, 9.578], [8.391, 9.195, 3.019], [3.316, 7.324, 9.104], [6.295, 0.226, 10.272], [2.744, 1.323, 6.862]], "Zn": [[2.154, 2.093, 9.743], [3.656, 10.459, 9.288], [6.661, 3.683, 2.046], [2.039, 7.702, 1.226], [10.724, 7.955, 3.758], [6.354, 7.784, 9.282], [1.83, 3.286, 4.456], [0.27, 10.272, 1.172], [2.516, 9.067, 6.752], [1.089, 2.459, 1.631], [9.365, 3.478, 2.273], [0.553, 10.463, 9.228], [4.841, 6.066, 0.889], [8.61, 7.3, 6.813], [3.312, 0.014, 1.221], [7.95, 10.527, 5.925], [4.441, 8.296, 3.09], [3.096, 6.351, 5.788], [2.594, 4.375, 7.676]]}}, "structure_relaxed_by_dft": {"cubic_cell_side_angstrom": 10.832, "positions_angstrom": {"In": [[8.038, 3.257, 5.283], [2.214, 10.399, 3.964], [5.28, 3.496, 9.556], [10.047, 1.82, 7.409], [5.932, 1.377, 7.148], [10.054, 0.904, 3.699], [5.843, 0.522, 3.792], [7.349, 6.337, 3.384], [10.734, 7.263, 9.38], [8.115, 5.525, 0.008], [6.449, 5.354, 7.293], [10.696, 5.127, 6.34], [5.462, 8.276, 5.866], [9.027, 1.798, 10.575], [8.464, 9.305, 10.632], [4.81, 3.807, 5.058]], "O": [[10.166, 3.189, 5.807], [10.716, 6.025, 4.427], [3.974, 0.935, 7.885], [3.566, 3.619, 3.329], [5.574, 3.479, 7.315], [7.742, 10.455, 3.84], [4.821, 10.728, 0.021], [3.604, 8.767, 8.336], [8.597, 2.289, 3.523], [4.725, 3.982, 0.854], [1.257, 1.46, 3.611], [2.96, 1.982, 1.305], [4.193, 10.291, 3.123], [8.25, 5.286, 6.191], [1.402, 1.563, 7.788], [6.734, 4.391, 3.905], [5.475, 2.025, 2.281], [7.74, 8.705, 1.652], [7.573, 0.393, 0.44], [0.514, 4.051, 2.715], [3.305, 3.474, 9.183], [3.134, 2.575, 5.93], [1.947, 4.831, 5.75], [6.691, 7.478, 7.328], [6.719, 9.738, 9.371], [5.966, 10.325, 5.976], [0.672, 3.104, 10.581], [4.669, 7.042, 9.963], [2.067, 0.187, 10.269], [0.723, 9.408, 7.591], [3.65, 7.074, 1.94], [0.735, 4.508, 8.254], [6.646, 5.794, 1.472], [9.671, 0.489, 9.078], [10.204, 5.435, 10.335], [10.536, 9.055, 10.535], [0.766, 9.031, 5.034], [6.08, 7.924, 3.931], [9.126, 9.106, 6.42], [0.544, 6.886, 2.141], [2.631, 10.829, 5.925], [8.298, 7.385, 9.792], [10.357, 6.872, 7.42], [6.267, 1.593, 9.352], [5.98, 2.091, 5.098], [9.175, 5.438, 2.357], [8.701, 7.864, 3.973], [3.088, 6.299, 7.844], [1.975, 7.386, 10.043], [3.446, 8.182, 5.259], [1.902, 9.612, 1.993], [9.954, 9.752, 2.829], [6.631, 5.063, 9.382], [10.386, 0.355, 5.782], [10.339, 1.236, 1.391], [4.982, 5.762, 5.757], [8.119, 3.435, 0.721], [9.429, 3.239, 8.997], [8.022, 1.52, 6.681]], "Si": [[10.654, 9.637, 6.248], [10.741, 5.577, 2.868], [4.122, 2.91, 1.963], [10.727, 4.087, 9.551], [8.385, 9.173, 3.033], [3.317, 7.308, 9.075], [6.288, 0.224, 10.262], [2.737, 1.32, 6.866]], "Zn": [[2.167, 2.086, 9.751], [3.656, 10.429, 9.279], [6.652, 3.676, 2.044], [2.029, 7.683, 1.201], [10.717, 7.935, 3.757], [6.354, 7.77, 9.253], [1.795, 3.265, 4.465], [0.276, 10.251, 1.18], [2.495, 9.04, 6.743], [1.089, 2.445, 1.636], [9.345, 3.46, 2.255], [0.55, 10.46, 9.228], [4.827, 6.057, 0.881], [8.597, 7.272, 6.762], [3.312, 10.831, 1.238], [7.93, 10.513, 5.927], [4.429, 8.293, 3.077], [3.079, 6.353, 5.754], [2.608, 4.345, 7.644]]}}, "run_times": ["r²SCAN response to a field in our DFT code, 4 runs (98 to 102 atoms): 25 to 27 s each on one H100."]}